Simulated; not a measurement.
{"property": "capture of carriers at a defect's level", "host": "β-Ga₂O₃", "formula": "Ga2O3", "space_group": "C2/m", "defect": "Mo on a site of Ga", "symbol": "Mo_Ga", "level": "(+3/+2)", "lies_on": "site 1 of Ga's 2 kinds (4 O at a mean 1.84 Å in the crystal)", "method": "Every value is calculated by DFT, and not measured, in our plane-wave PAW DFT code. Each is under its method's name: the screened hybrid HSE06; DD-r²SCAN, which is r²SCAN with a share of 1/ε∞ = 0.265 of unscreened exact exchange; the middle-range hybrid HISS; or plain r²SCAN, whose gap is too narrow. The cell has 170 sites, on r²SCAN's lattice, with one mean-value k-point and smooth cutoffs centred on 510 eV (HSE06 and HISS) and 540 eV (DD-r²SCAN and r²SCAN). Each charge's start came from a search of many sites, shapes and spins in r²SCAN and HSE06, on an earlier build. HSE06 relaxed those starts. To find two states that a downhill path joins, one charge's structure is then given the other charge and relaxed. Each method relaxed both states at those spins, and followed each along the line through the minima, with closed shells kept unpolarised. Lower electronic states were searched for at both minima's structures, and not at the other points. The points take a looser SCF tolerance than the default, which moved a test's energy by under 0.2 meV. Where the carrier leaves its orbital on the defect, the difference of the two curves is extended as a straight line. Levels have Kumagai and Oba's correction (Phys. Rev. B 89, 195205), and count from that method's own band edges. The ions beyond the cell are added, as a second vibration that a point charge displaces, to the relaxation energies, Huang–Rhys factors, light, barriers and cross-sections. Cross-sections follow Alkauskas, Yan and Van de Walle (Phys. Rev. B 90, 075202), on each method's anharmonic curves. All take HSE06's electron–phonon coupling with the bands within 26 meV of the edge, uncorrected for the cell's charge, and a point charge's Sommerfeld factor at HSE06's harmonic mean mass. That analysis is by our own code. There is no spin–orbit coupling, dispersion term, vibrational entropy or narrowing of the gap by vibrations.", "lab_check": {"result": "This kind missed most of the marks that were set before it was compared with measurements. Only its levels passed. The figures are HSE06's, mostly for Si, Ge and GaN, and no gate oxide or silicon nitride was checked.", "levels": "Passed in HSE06 and DD-r²SCAN, and missed in the other two. 55 of 57 were found, and missed by 0.13 eV on average (10% of the gap), and by up to 0.67. DD-r²SCAN's missed by 0.13, HISS's by 0.18 and r²SCAN's by 0.28. Differences within a host missed by 0.14 eV, which is 90% of their mean size, though those over 0.2 eV had the right sign in 93% of pairs. The only three in oxides (Ga₂O₃ and ZnO) were all about 0.4 eV too shallow (34 to 71% of their depth). HSE06's gaps of GaN and AlN are 8% too narrow, and the other hybrids' 5 to 16% too wide. Oxides' gaps may be further off.", "relaxation_energies": "Missed. 20 were too large by 0.17 eV on average (53% of the measured mean), as an offset and not a factor, and the other hybrids' were larger still. In GaN about 0.07 eV of that comes from how the measured ones are defined. Changes within a host were good to 28%, and those over 0.1 eV had the right sign in 96% of pairs. Ten phonon energies were 37% too low, largely as they leave out the ions beyond the cell.", "light": "Missed. All 16 energies were too low, by 0.45 eV on average (17%; DD-r²SCAN's missed by 12% and HISS's by 11%) and by up to 1.3 in ZnO, though changes over 0.2 eV within a host all had the right sign. Ten widths in GaN were within 11% on average, but their order was unreliable.", "cross_sections": "Missed badly. 30 of 44 got a value. The 16 that release under three times their relaxation energy were off by a median factor of 10, and by up to 10⁵. The other 14 were off by a median factor of about 6,000, and by up to 10¹⁰ or more, nearly all too low, as were all 7 at attractive centres.", "barriers": "Missed. The cross-sections' own had a value for only 11, which missed by 0.02 eV on average, or as much as their size. Of the 16 classical barriers on the curves, 8 were under 0.1 eV, and the rest were 0.12 to 2.3 eV. So a high barrier or a small cross-section here doesn't show that the real capture is slow."}, "known_error": "A random sample, of 69 levels of 25 defects, was repeated in HSE06 in a cell about twice as large, at one k-point. In gaps over 2 eV the levels moved by 0.3% of the gap on average, the relaxation energies by 1.5% of their mean and the barriers by 5% of theirs. In narrower gaps those were 1.3%, 7% and 27%, the last mostly in a few cases. Cross-sections typically moved under twofold, but at worst by over 10⁵ (in Ge). By the later, fuller set of those repeats, about one in nine distances between the minima, and one in seven Huang–Rhys factors, moved by 10% or more. Searching 26 crossings in all coordinates changed their barriers by about 20% of their mean, and lowered 5 by over 0.1 eV. In a small cell, VASP's HSE06 repeated 172 sums of the two relaxation energies to 0.3% of their mean in the wider gaps, and to 0.5% in the narrower. In one more it ended in another electronic state, and was 55% higher. A barrier that rests on an extended curve is rough. Searching 61 defects again, with three times the random moves, found a lower state at 7 of their 183 stable charges (4%).", "definitions": "Q is the mass-weighted distance along the straight line from the higher charge's minimum (x = 0) to the lower's (x = 1). A charge's relaxation energy is its energy at the other's structure above its own minimum. Its phonon energy is from the cell's curvature along Q about that minimum, and its Huang–Rhys factor counts the phonons in its relaxation. A barrier on the curves is the least classical energy at which the two states meet, with the carrier at its band's edge. Tunnelling or a crossing off the line can make a real activation energy far lower, and a repulsive centre's field adds to it. Marcus's is (released − λ)²/4λ, for the mean relaxation energy λ, where the two are within twofold. A capture is inverted if it releases more than the final charge's relaxation energy. Light's energies are vertical ones, between the level and that band's edge. They're given where they lie in the gap and both charges keep the carrier on the defect, and don't show that it glows. A width is at half height, for a Gaussian. It takes one vibration along the line for all those in the cell, and so is narrower than they would give wherever soft and stiff ones both take part. A cross-section is for direct capture by many phonons alone, into one final structure, and is the coefficient over √(3kT/m), with the density-of-states mass. It leaves out capture through excited or hydrogen-like states, other vibrations, Auger capture and light, so a real one can be far larger. The carrier is taken to be in its band, though many oxides trap holes by themselves. A host's atom between the sites, with an empty site beside it, has sometimes just swung aside by about 1 Å, with its bonds whole. A small v is a vacancy.", "notes_with_values_in_HSE06_unless_they_name_another_method": ["In this host HSE06 traps a hole with no defect, about 0.24 eV from its band's edge. So a defect binds one only by as much as its level is deeper than that.", "Some of these results are doubtful; see the notes after them."], "band_gap_eV": {"HSE06": 4.21, "DD-r²SCAN": 5.54, "HISS": 5.39, "r²SCAN": 3.02}, "level_above_valence_band_eV": {"HSE06": 1.74, "DD-r²SCAN": 2.25, "HISS": 2.11, "r²SCAN": 1.02}, "distance_between_the_minima_u½Å": {"HSE06": 3.2, "DD-r²SCAN": 2.91, "HISS": 2.92, "r²SCAN": 4.01}, "longest_move_of_an_atom_Å": {"HSE06": 0.22, "DD-r²SCAN": 0.21, "HISS": 0.21, "r²SCAN": 0.3}, "part_of_each_relaxation_energy_from_ions_beyond_the_cell_eV": 0.3, "states": [{"charge": 3, "net_spin_μB": 0, "structure_in_HSE06": "One Mo lies on a 4-fold site of Ga, with 4 O at 1.73 to 1.77 Å.", "relaxation_energy_eV": {"HSE06": 1.25, "DD-r²SCAN": 1.3, "HISS": 1.36, "r²SCAN": 1.14}, "phonon_energy_meV": {"HSE06": 29, "DD-r²SCAN": 32, "HISS": 33, "r²SCAN": 23}, "Huang_Rhys_factor": {"HSE06": 37.0, "DD-r²SCAN": 35.0, "HISS": 36.0, "r²SCAN": 41.0}}, {"charge": 2, "net_spin_μB": 1, "structure_in_HSE06": "One Mo lies on a 4-fold site of Ga, with 4 O at 1.79 to 1.83 Å.", "relaxation_energy_eV": {"HSE06": 1.26, "DD-r²SCAN": 1.32, "HISS": 1.37, "r²SCAN": 1.19}, "phonon_energy_meV": {"HSE06": 30, "DD-r²SCAN": 33, "HISS": 34, "r²SCAN": 24}, "Huang_Rhys_factor": {"HSE06": 36.0, "DD-r²SCAN": 35.0, "HISS": 35.0, "r²SCAN": 42.0}}], "electron_capture": {"reaction": "Mo_Ga(+3) + e⁻ → Mo_Ga(+2)", "centre": "attractive", "energy_released_eV": {"HSE06": 2.47, "DD-r²SCAN": 3.29, "HISS": 3.28, "r²SCAN": 2.0}, "barrier_rests_on_an_extended_curve_in": "r²SCAN", "Marcus's_barrier_eV": {"HSE06": 0.3, "DD-r²SCAN": 0.75, "HISS": 0.67, "r²SCAN": 0.15}, "emitted_light_eV": {"HSE06": 1.21, "DD-r²SCAN": 1.97, "HISS": 1.91, "r²SCAN": 0.81}, "its_width_at_0_K_eV": {"HSE06": 0.51, "DD-r²SCAN": 0.54, "HISS": 0.55, "r²SCAN": 0.46}, "absorbed_light_that_frees_the_carrier_eV": {"HSE06": 3.72, "DD-r²SCAN": 4.59, "HISS": 4.63}, "doubts_on_the_cross_section": "An attractive centre often captures much faster through its hydrogen-like states.", "direct_multiphonon_cross_section_at_300_K_cm²": {"HSE06": 5.7e-17, "DD-r²SCAN": 5.9e-22, "HISS": 2.7e-21, "r²SCAN": 7e-15}, "its_range_among_the_hybrids_in_decades": 5.0, "in_HSE06": {"coupling_eV_per_u½Å": 0.036, "coupling_taken_at": "Mo_Ga(+2)", "Sommerfeld_factor_at_300_K": 23.0, "coefficient_at_300_K_cm³_per_s": 1.3e-09, "cross_section_cm²": {"150 K": 2e-17, "450 K": 1.9e-16}, "its_activation_energy_near_300_K_eV": 0.07}}, "hole_capture": {"reaction": "Mo_Ga(+2) + h⁺ → Mo_Ga(+3)", "centre": "repulsive", "energy_released_eV": {"HSE06": 1.74, "DD-r²SCAN": 2.25, "HISS": 2.11, "r²SCAN": 1.02}, "barrier_on_the_curves_eV": {"HSE06": 0.06, "r²SCAN": 0.0}, "Marcus's_barrier_eV": {"HSE06": 0.05, "DD-r²SCAN": 0.17, "HISS": 0.1, "r²SCAN": 0.0}, "emitted_light_eV": {"HSE06": 0.49, "DD-r²SCAN": 0.95, "HISS": 0.76}, "its_width_at_0_K_eV": {"DD-r²SCAN": 0.54, "HISS": 0.55}, "absorbed_light_that_frees_the_carrier_eV": {"HSE06": 3.0, "DD-r²SCAN": 3.57, "HISS": 3.48, "r²SCAN": 2.21}, "doubts_on_the_cross_section": "A point charge overstates the repulsion of so heavy or weakly screened a carrier.", "direct_multiphonon_cross_section_at_300_K_cm²": {"HSE06": 1.4e-24, "DD-r²SCAN": "under 1e-24", "HISS": "under 1e-24", "r²SCAN": 8.5e-24}, "in_HSE06": {"coupling_eV_per_u½Å": 0.0069, "coupling_taken_at": "Mo_Ga(+3)", "Sommerfeld_factor_at_300_K": 2.8e-09, "coefficient_at_300_K_cm³_per_s": 8.7e-18, "cross_section_cm²": {"150 K": "under 1e-24", "450 K": 3e-23}}}, "agreement_between_methods": {"the_level_lies": {"in the gap's lower half": "HSE06, DD-r²SCAN, HISS and r²SCAN"}, "the_lower_barrier_on_the_curves_is": {"the hole's": "HSE06, DD-r²SCAN, HISS and r²SCAN"}, "the_electron's_capture_is": {"inverted": "HSE06, DD-r²SCAN, HISS and r²SCAN"}, "the_hole's_capture_is": {"inverted": "HSE06, DD-r²SCAN and HISS", "not inverted": "r²SCAN"}, "range_of_λ_among_the_hybrids_as_percent_of_its_mean": 8}, "atoms_in_HSE06": {"orbital_that_takes_the_carrier": "By Löwdin's projections at x = 0.5 and one k-point, which can make like atoms differ, it has 64% on Mo1 (mostly d), 8% on O1 (mostly p), 6% on O2 (mostly p), 5% on O3 (mostly p) and 5% on O4 (mostly p), and 0% on the half of the atoms that is furthest from the defect.", "bonds_and_near_distances_that_change_most_Å_from_+3_to_+2": ["O2–Ga5 2.372 → 2.184", "O2–Ga4 2.355 → 2.175", "Ga2–O1 2.237 → 2.077", "O1–Ga1 2.224 → 2.074", "Ga3–O2 2.193 → 2.107", "O2–Mo1 1.743 → 1.818"], "columns": "atom | place at x = 0, in Å from the defect's middle | move to x = 1, in Å | moments at x = 0 and 1, in μB | Bader charges likewise", "nearest_atoms": ["Mo1 | 0.00 0.00 0.00 | -0.21 0.00 -0.04 | 0.00 0.77 | 2.83 2.57", "O1 | -0.59 0.00 -1.63 | 0.04 0.00 -0.17 | 0.00 0.03 | -1.03 -1.16", "O2 | -1.33 0.00 1.13 | -0.09 0.00 0.20 | 0.00 0.02 | -1.07 -1.20", "O3 | 0.82 -1.55 0.26 | -0.02 0.05 -0.01 | 0.00 0.05 | -1.11 -1.16", "O4 | 0.82 1.55 0.27 | -0.02 -0.05 -0.02 | 0.00 0.05 | -1.11 -1.16", "Ga1 | -0.17 1.63 -3.09 | 0.01 -0.03 0.02 | 0.00 0.00 | 2.05 2.06", "Ga2 | -0.17 -1.64 -3.10 | 0.01 0.04 0.03 | 0.00 0.00 | 2.05 2.06", "Ga3 | -3.46 0.01 0.61 | 0.04 0.00 0.05 | 0.00 0.01 | 2.05 2.05", "Ga4 | -1.62 -1.59 2.83 | 0.01 0.03 -0.01 | 0.00 0.00 | 2.04 2.05", "Ga5 | -1.63 1.62 2.83 | 0.01 -0.04 -0.02 | 0.00 0.00 | 2.04 2.05"]}, "curves_in_HSE06": {"columns": "x | Q in u½Å | the cell's energy in eV above its own minimum, of Mo_Ga(+3) | of Mo_Ga(+2). Brackets mark a point that the curve leaves out, as one charge's electrons are changing their state there or before it, and a dash one that wasn't obtained.", "points": ["-1.55 | -4.94 | 2.621 | –", "-1.15 | -3.68 | 1.413 | (3.643)", "-0.77 | -2.45 | 0.608 | 2.679", "-0.38 | -1.21 | 0.145 | 1.739", "0.00 | 0.00 | 0.000 | 0.964", "0.25 | 0.80 | 0.062 | 0.559", "0.50 | 1.60 | 0.244 | 0.255", "0.75 | 2.40 | 0.541 | 0.065", "1.00 | 3.20 | 0.951 | 0.000", "1.37 | 4.37 | 1.751 | 0.149", "1.73 | 5.54 | 2.786 | 0.609", "2.10 | 6.73 | 4.059 | 1.408", "2.49 | 7.95 | (5.568) | 2.606"]}, "host_crystal": {"primitive_cell_Å": ["0.0000 3.0398 0.0000", "-1.3888 0.0000 5.6410", "6.1283 -1.5199 0.0022"], "supercell_matrix": [[-2, -2, -1], [-4, 1, 0], [1, -1, -2]], "nearest_image_Å": 12.6, "means_over_directions_in_r²SCAN": {"optical_permittivity": 3.78, "static_permittivity": 11.0, "mean_longitudinal_optical_phonon_meV": 80}, "masses_of_one_band_and_valley_in_HSE06": {"electron": {"density_of_states": 0.27, "harmonic_mean": 0.27}, "hole": {"density_of_states": 3.7, "harmonic_mean": 3.6}}}, "notes_on_the_results": {"notes_with_values_in_HSE06_unless_they_name_another_method": ["This Mo_Ga(+2) lies 0.38 eV above the lowest that was found at that charge, which lies on site 2 of Ga's 2 kinds (6 O at a mean 2.00 Å in the crystal). The level between the two charges' lowest states, which needs a change of site, is at 1.36 eV from the valence band's edge."]}, "run_times": ["HSE06 relaxation and search for lower electronic states in our DFT code, 3 runs (170 atoms): 263 to 689 s each on 32 vCPUs (AMD EPYC).", "HSE06 relaxation and search for lower electronic states in our DFT code (170 atoms): 23 s on one H100.", "HSE06 in our DFT code: both charges' relaxations, the points of both curves, and the searches for lower electronic states (170 atoms): 191 s on one H100.", "HSE06 relaxation of the perfect supercell, and band edges in the primitive cell, in our DFT code (170 atoms): 19 s on one H200.", "HSE06 electron–phonon couplings with the band edges in our DFT code (170 atoms): 175 s on one H100.", "DD-r²SCAN in our DFT code: both charges' relaxations, the points of both curves, and the searches for lower electronic states (170 atoms): 258 s on one H100.", "DD-r²SCAN relaxation of the perfect supercell, and band edges in the primitive cell, in our DFT code (170 atoms): 17 s on one H200.", "HISS in our DFT code: both charges' relaxations, the points of both curves, and the searches for lower electronic states (170 atoms): 253 s on one H100.", "HISS relaxation of the perfect supercell, and band edges in the primitive cell, in our DFT code (170 atoms): 51 s on one H200.", "r²SCAN in our DFT code: both charges' relaxations, the points of both curves, and the searches for lower electronic states (170 atoms): 978 s on 32 vCPUs (AMD EPYC 9755).", "r²SCAN relaxation of the perfect supercell, and band edges in the primitive cell, in our DFT code (170 atoms): 20 s on 32 vCPUs (AMD EPYC)."]}